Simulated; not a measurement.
{"formula": "La2Te2S", "space_group": "Cmc2_1", "property": "band gap", "method": {"name": "HSE06, without phonons or spin–orbit coupling, but for the values that name the coupling", "program": "dft", "known_error": "In our tests on 150 semiconductors to which it gave 1 to 4 eV, HSE06 missed the measured gap by 0.3 eV on average, and was up to about 1 eV too narrow in ionic ones."}, "notes": ["The change that spin–orbit coupling makes to the gap is from HSE06 made self-consistent with it.", "In our tests on 16 gaps under 4 eV, HSE06 with the coupling was 0.2 eV narrower than measured on average, and it can be 1 eV narrower in an ionic crystal.", "Coordinates of k are in the reciprocal axes of the conventional cell."], "values": {"band_gap_eV": 1.85, "gap_type": "direct", "valence_top_at": "zone-boundary point k = (0, 1, 0)", "conduction_bottom_at": "zone-boundary point k = (0, 1, 0)", "least_direct_gap_eV": 1.85, "band_gap_with_spin_orbit_eV": 1.65, "gap_type_with_spin_orbit": "indirect", "least_direct_gap_with_spin_orbit_eV": 1.75}, "structure": {"cell": {"a": 4.541, "b": 17.77, "c": 8.223}, "sites": [["La", "4a", 0, 0.0514, 0], ["La", "4a", 0, 0.3228, 0.0772], ["Te", "4a", 0, 0.3023, 0.4709], ["Te", "4a", 0, 0.4501, 0.8037], ["S", "4a", 0, 0.0955, 0.6607]], "relaxed_in": "r²SCAN+rVV10", "starting_structure": "a calculated one from the Alexandria database"}, "ground_state": {"method": "r²SCAN+rVV10", "program": "dft", "energy_above_hull_meV_per_atom": 41, "band_gap_eV": 1.52, "band_gap_with_spin_orbit_eV": 1.36, "magnetic_order": "none"}, "run_times": {"this_property": ["HSE06 single point with band energies, 2 runs (10 atoms): 16 s (10 k-points, bands at 2 k-points) and 38 s (36 k-points, bands at 4 k-points) on 16 vCPUs (AMD EPYC).", "HSE06+SOC single point with band energies (10 atoms, 10 k-points, bands at 2 k-points): 94 s on 16 vCPUs (AMD EPYC).", "Together these used 39 vCPU-minutes."]}}